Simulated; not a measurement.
{"formula": "LiRhF6", "space_group": "R-3", "property": "band gap", "method": {"name": "HSE06, without phonons or spin–orbit coupling", "program": "dft", "known_error": "In our one test on a magnet of a 4d or 5d metal HSE06's gap was about 2 eV wider than the measured one, and in 44 magnetic insulators of 3d metals it missed by 0.7 eV on average."}, "notes": ["Whether the gap is direct is judged in the zone of the magnetic cell, which is twice as large as the crystal's primitive cell and folds its bands.", "The remaining notes are on the crystal's structure and ground state.", "r²SCAN can choose the wrong magnetic order, or give one to a crystal that really has none."], "caution": "The crystal's structure or ground state is in some doubt; see the notes after the results.", "structure": {"cell": {"a": 4.96, "c": 13.51}, "sites": [["Li", "3a", 0, 0, 0], ["Rh", "3b", 0, 0, 0.5], ["F", "18f", 0.0154, 0.3741, 0.2472]], "relaxed_in": "r²SCAN", "starting_structure": "a measured one from the Crystallography Open Database"}, "values": {"band_gap_eV": 1.95, "gap_type": "indirect", "least_direct_gap_eV": 2.02}, "ground_state": {"method": "r²SCAN", "program": "dft", "energy_above_hull_meV_per_atom": 0, "band_gap_eV": 0.32, "magnetic_order": "antiferromagnetic"}, "notes_on_the_results": {"notes": ["The remaining notes are on the crystal's structure and ground state.", "In its magnetic order, a distortion strains the crystal by up to 0.8% and shifts atoms by up to 0.02 Å, which is averaged out in the structure that is given.", "The ground state leaves out spin–orbit coupling, which is strong on Rh, and can change or remove the moments, and with them the order and any gap."]}, "run_times": {"this_property": ["HSE06 single point with band energies (16 atoms, 48 k-points, bands at 6 k-points, spin-polarised): 57 s on 16 vCPUs (AMD EPYC)."]}}